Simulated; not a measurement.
{"formula": "CeRu4P12", "space_group": "Im-3", "property": "relaxed structure and ground state", "method": {"name": "r²SCAN+D4", "program": "dft", "in_general": "The crystal is relaxed with density functional theory in a plane-wave PAW code, using r²SCAN+D4, with spin. That is r²SCAN, a meta-GGA functional, with the D4 correction for dispersion forces. DFT starts from a learned potential's guess (PET-MAD or PET-OMat) where that lies near the starting structure, and from the starting structure too where the guess goes far. A few collinear magnetic orders are tried wherever a moment survives, and the relaxation keeps the starting symmetry unless such an order lowers it. All this is at 0 K, for perfectly ordered crystals, without zero-point energy, spin–orbit coupling or a Hubbard U. D4 adds an attraction between pairs of atoms, whose strength goes by their elements, their numbers of neighbours and their estimated charges, and a term for triples. For many elements the pairs' strength can change abruptly with the number of neighbours, which put steps of up to 40 meV per atom in the energies of their measured crystals as we scaled the cells. Such steps turned up with Be, Na, Mg, K, Ca, Cr, Mn, Fe, Co, Ni, Rb, Sr, Tc, Ru, Pd, In, Sn, Cs, Ba, Eu, Re, Os, Tl and Pb, though seldom with some of them. Smaller ones, of up to about 7 meV per atom, also turned up with some of the other elements, most often Mo and W."}, "notes": ["r²SCAN leaves the 4f electron of trivalent Ce at the Fermi level, which can make an insulator a metal. A partly filled 4f shell has several states in r²SCAN, and a calculation can end in one that is up to 0.1 eV per atom above the lowest.", "The dispersion term of r²SCAN+D4 can change abruptly with an atom's number of neighbours. As we scaled measured crystals' cells, this put steps of up to 19 meV per atom in the energies of some with Ru. We didn't check this crystal or its elements' references for such a step. One could make its cell and energy wrong."], "caution": "Some of these results are doubtful; see the notes after them.", "values": {"volume_Å3_per_atom": 15.29, "density_g_per_cm3": 5.85, "formation_energy_eV_per_atom": -0.803, "band_gap_eV": 0.42, "least_direct_gap_eV": 0.51, "magnetic_order": "antiferromagnetic", "net_spin_moment_μB_per_formula_unit": 0.0, "largest_atomic_spin_moment_μB": 0.68}, "structure": {"cell": {"a": 8.04}, "sites": [["Ce", "2a", 0, 0, 0], ["Ru", "8c", 0.25, 0.25, 0.25], ["P", "24g", 0, 0.1436, 0.3568]], "relaxed_in": "r²SCAN+D4", "starting_structure": "a calculated one from the Materials Project", "before_relaxation": {"space_group": "Im-3", "cell": {"a": 8.055}, "sites": [["Ce", "2a", 0, 0, 0], ["Ru", "8c", 0.25, 0.25, 0.25], ["P", "24g", 0, 0.1433, 0.3565]]}}, "notes_on_the_results": {"notes": ["Relaxed CeRu₄P₁₂: space group Im-3, 17 atoms in the primitive cell, 15.29 Å³ per atom, 5.85 g/cm³", "Neighbours: Ce has 12 P at 3.09 Å and 8 Ru at 3.48 Å. Ru has 6 P at 2.35 Å and 2 Ce at 3.48 Å [RuP₆ octahedron, angles 82 to 98°]. P has 2 P at 2.30 and 2.31 Å, 2 Ru at 2.35 Å and 1 Ce at 3.09 Å.", "Formation energy: −0.803 eV per atom, from fcc Ce (space group Fm-3m), hcp Ru (space group P6_3/mmc) and black P (space group Cmce; measured enthalpies usually start from red P or else from white P, which lies higher).", "Magnetism: undecided, since the states that were compared may fill their orbitals differently. The results here are for the one that ends lowest, which is antiferromagnetic, with no net moment. Spins are opposed in all of the Ce–Ce pairs at 6.96 Å and in none at 8.04 Å. The spins form alternating (100) layers, 4.0 Å apart. The moments within atomic spheres, whose radii are about 0.4 of each atom's shortest bond and so grow with it, are Ce ±0.68 μB. With these spins parallel, the net moment is 0.22 μB per formula unit, which counts the spin outside the spheres too.", "This is the lowest state found from four collinear starts. On the structure relaxed from parallel spins, rougher runs with fewer k-points give the states these energies in meV per Ce, by the share of Ce–Ce pairs that are opposed: this order (all at 6.96 Å), −33; half at 6.96 Å, −13.0; parallel, 0; no moments, +22. With the full k-points, and relaxed only where that promised a gain, this state lies 35 meV per Ce below parallel spins. Relaxing this order promised next to no gain, so its structure is the one to which the parallel start relaxed. In the list, the state at 0 is a metal.", "In our runs on such 4f spins, the parallel order and the best opposed one mostly lie within a few meV, so a difference this large probably comes from another filling of the 4f orbitals. It isn't counted as a coupling of the spins, and the order is in doubt.", "Band gap (r²SCAN+D4): 0.42 eV, indirect. The least direct gap is 0.51 eV. That is in the zone of the magnetic cell, which is twice as large as the crystal's primitive cell and folds its bands."], "on_the_method": {"caveats": ["In our runs on such 4f spins, the parallel order and the best opposed one mostly lie within a few meV, so a difference this large probably comes from another filling of the 4f orbitals. It isn't counted as a coupling of the spins, and the order is in doubt."]}}, "run_times": {"this_calculation": ["r²SCAN+D4 single point, 7 runs (17 atoms): from 18 s (5×5×5 k-mesh, light settings) to 2.2 min (108 k-points, spin-polarised, light settings) on 4 vCPUs, summing to 9.7 min.", "r²SCAN+D4 single point, 4 runs (spin-polarised): from 20 s (34 atoms, 54 k-points, light settings) to 88 s (34 atoms, 108 k-points, light settings) on 16 vCPUs (AMD EPYC), summing to 3.3 min.", "r²SCAN+D4 relaxation (17 atoms, 6×6×6 k-mesh, spin-polarised, 4 steps): 53 s on 16 vCPUs (AMD EPYC).", "r²SCAN+D4 single point with band energies, 2 runs (34 atoms, 5×5×5 k-mesh, spin-polarised): 78 s (bands at 32 k-points) and 3.6 min (bands at 23 k-points) on 16 vCPUs.", "Together these used 3.1 vCPU-hours."]}}